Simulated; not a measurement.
{"material": "amorphous Zr₇₇Mo₂₃", "family": "amorphous metals", "design": {"base": "Zr", "second": "Mo", "second_percent": 23, "third": null, "third_percent": 0, "fourth": null, "fourth_percent": 0}, "nominal_atomic_percent": {"Mo": 23.0, "Zr": 77.0}, "method": "One cell of this glass, which learned potentials quenched from the melt and DFT then relaxed. One cell's values scatter about the glass's. So fast a quench leaves more disorder than a real glass has, and the composition may really crystallise or unmix. VASP then calculated the cells in r²SCAN at one k-point, without spin. A cell counts as relaxed if no force is over 0.15 eV/Å. For the moduli, our DFT code relaxed the atoms of this cell further, to a tolerance of 0.01 eV/Å, in r²SCAN at one k-point, at VASP's volume and with spin treated as in VASP. Atoms moved by up to 1.04 Å, so the moduli are of a slightly different structure from the other values'. Our DFT code then relaxed the atoms again under each of six strains, at ±1%. A cell gives no moduli if an atom then moves by over 0.15 Å. One k-point is coarse for a metal, so a finer mesh could move the moduli either way. The moduli are Voigt's averages, an upper bound. Neighbours are counted within the mean of their solid-angle shells, and their means are over the atoms. The mean bond length averages each kind of bond's median. The formation energy is from the elements' crystals and molecules, whose runs had their own cutoff and k-meshes, with no correction.", "check_against_measurements": {"summary": "Against measurements on amorphous metals, this method's mean error, and its root-mean-square error in a change, were: density 3% high and 9% (31 cases); Young's modulus 9% low and 17% (58 cases, and 2 with no value). Over amorphous materials of all sorts, they were 1% high and 2% for 50 bond lengths, and 1% high and 13% for 53 coordination numbers. No formation energy or thermal conductivity was compared. Magnetisations were compared almost only for alloys rich in Fe, Co and Ni. The spins start parallel, so a dilute alloy can keep a moment here and really be no ferromagnet, as Co₄₅Y₅₅ did, with 0.12 T. Moduli for which DFT relaxed the atoms under strain, as here, weren't compared with measurements. In those that were, a learned potential proposed how the atoms shift, which relaxes them less fully, and so gives stiffer values. So this record's method is probably further below measured moduli, on average, than that comparison shows.", "properties": {"density": {"bar": "missed, with an error in a change of 9%, against a bar of 5.5% and 80% for predicting no change", "least_change_taken_as_resolved": "10%"}, "Young's modulus": {"bar": "unchecked", "least_change_taken_as_resolved": "22%"}}}, "atoms_in_the_cell": {"Mo": 23, "Zr": 77}, "density_g_per_cm3": 7.14, "youngs_modulus_gpa": 56.14, "mean_coordination": 12.48, "mean_bond_length_angstrom": 3.145, "formation_energy_ev_per_atom": 0.139, "bulk_modulus_gpa": 106.11, "shear_modulus_gpa": 19.882, "failures": [], "structure_from_the_learned_potential": {"cubic_cell_side_angstrom": 12.925, "positions_angstrom": {"Mo": [[3.646, 0.246, 2.424], [11.106, 12.262, 8.752], [8.317, 3.852, 6.976], [0.045, 4.953, 9.963], [10.787, 10.808, 3.474], [4.471, 6.535, 11.127], [8.47, 0.102, 0.644], [6.382, 8.281, 7.249], [9.343, 2.191, 2.395], [5.168, 8.687, 2.351], [9.436, 6.723, 3.793], [0.591, 0.036, 8.625], [7.193, 7.413, 2.818], [8.387, 12.299, 8.997], [2.501, 12.064, 10.073], [7.271, 5.826, 11.194], [11.823, 10.048, 7.775], [0.477, 7.325, 1.45], [12.507, 3.02, 3.074], [3.858, 2.883, 7.19], [9.06, 1.484, 7.837], [4.685, 2.267, 0.16], [12.692, 3.927, 5.513]], "Zr": [[12.851, 12.573, 11.614], [8.379, 3.263, 9.782], [11.552, 1.516, 6.665], [1.532, 7.12, 11.106], [5.733, 11.307, 3.477], [7.611, 4.287, 3.043], [11.372, 1.873, 0.535], [10.839, 8.278, 2.113], [0.704, 9.824, 12.822], [4.08, 3.11, 2.658], [3.962, 10.247, 7.676], [0.453, 9.705, 3.226], [9.651, 0.502, 11.261], [0.12, 11.779, 5.873], [9.017, 8.111, 11.335], [5.769, 11.508, 0.487], [5.566, 3.718, 10.87], [11.005, 4.336, 7.998], [3.621, 9.652, 11.317], [11.585, 7.536, 9.228], [4.732, 5.972, 3.457], [2.372, 4.331, 5.165], [0.738, 6.122, 7.379], [0.071, 4.555, 12.63], [5.721, 5.206, 0.665], [8.514, 12.161, 3.207], [0.93, 10.004, 9.489], [10.336, 4.959, 11.2], [7.31, 6.237, 5.613], [1.485, 5.002, 2.368], [8.215, 9.677, 1.456], [8.06, 1.53, 5.069], [8.227, 3.184, 0.042], [7.882, 10.878, 11.43], [10.251, 6.774, 6.462], [3.141, 10.314, 1.684], [8.552, 6.363, 8.737], [1.582, 1.397, 4.588], [11.334, 9.09, 5.33], [5.921, 5.37, 8.475], [12.416, 6.376, 4.247], [4.799, 0.931, 4.994], [5.116, 8.766, 5.059], [1.294, 2.178, 11.032], [6.259, 1.632, 7.993], [2.938, 11.243, 4.626], [1.576, 2.125, 1.251], [3.761, 1.587, 9.882], [9.812, 11.87, 6.122], [10.086, 3.943, 4.787], [6.286, 8.565, 9.687], [4.044, 6.312, 6.457], [11.221, 0.688, 3.657], [5.693, 3.741, 5.577], [3.067, 0.127, 7.284], [1.143, 2.793, 7.794], [2.393, 7.597, 3.919], [11.709, 7.373, 12.299], [11.561, 2.19, 9.896], [6.43, 1.318, 2.081], [6.151, 8.298, 12.726], [3.099, 12.782, 12.606], [10.939, 10.304, 10.741], [9.027, 9.531, 8.142], [3.18, 7.336, 0.761], [0.762, 12.407, 2.094], [5.464, 11.775, 9.688], [6.546, 0.911, 11.548], [8.616, 6.321, 0.695], [2.923, 4.756, 9.299], [8.272, 9.301, 4.817], [10.86, 4.877, 1.849], [6.705, 11.512, 6.675], [1.429, 9.012, 6.404], [3.344, 7.739, 8.834], [3.009, 4.353, 12.448], [10.819, 11.461, 0.818]]}}, "structure_relaxed_by_dft": {"cubic_cell_side_angstrom": 12.9, "positions_angstrom": {"Mo": [[3.677, 0.238, 2.316], [11.13, 12.358, 8.69], [8.2, 3.854, 6.894], [0.049, 4.913, 9.978], [10.729, 10.696, 3.396], [4.494, 6.609, 11.163], [8.564, 0.17, 0.694], [6.307, 8.508, 7.397], [9.358, 2.215, 2.417], [4.955, 8.553, 2.564], [9.379, 6.631, 3.885], [0.751, 0.051, 8.562], [7.162, 7.351, 2.974], [8.417, 12.406, 8.978], [2.508, 11.902, 9.997], [7.329, 5.771, 11.262], [11.655, 10.174, 7.678], [0.444, 7.141, 1.432], [12.483, 2.972, 3.046], [3.898, 3.327, 7.754], [9.158, 1.602, 7.691], [4.571, 2.222, 12.896], [12.689, 3.947, 5.513]], "Zr": [[12.872, 12.546, 11.525], [8.374, 3.218, 9.717], [11.777, 1.465, 6.546], [1.542, 7.227, 11.064], [5.742, 11.093, 3.357], [7.537, 4.158, 3.202], [11.35, 1.896, 0.456], [10.892, 8.19, 2.053], [0.675, 9.819, 12.727], [4.083, 3.103, 2.583], [3.594, 10.844, 7.432], [0.472, 9.605, 3.131], [9.715, 0.503, 11.29], [0.164, 11.708, 5.773], [9.029, 8.073, 11.479], [5.808, 11.424, 0.349], [5.583, 3.665, 10.829], [10.946, 4.34, 7.93], [3.687, 9.694, 11.366], [11.533, 7.573, 9.114], [4.686, 5.829, 3.563], [2.433, 4.089, 5.194], [0.717, 6.185, 7.35], [0.065, 4.522, 12.632], [5.734, 5.112, 0.727], [8.429, 12.041, 3.258], [0.881, 9.999, 9.37], [10.293, 4.89, 11.197], [7.154, 6.223, 5.729], [1.523, 4.945, 2.466], [8.236, 9.584, 1.579], [7.994, 1.491, 4.999], [8.171, 3.146, 0.018], [8.001, 10.888, 11.46], [10.121, 6.774, 6.47], [3.124, 10.26, 1.572], [8.554, 6.379, 8.782], [1.501, 1.341, 4.329], [11.361, 9.03, 5.277], [5.884, 5.411, 8.52], [12.375, 6.332, 4.282], [4.772, 0.87, 4.716], [4.972, 8.783, 5.296], [1.381, 2.215, 10.963], [6.251, 1.59, 7.975], [2.911, 11.222, 4.459], [1.543, 2.122, 1.146], [3.91, 1.357, 9.956], [9.798, 11.872, 6.058], [10.098, 3.84, 4.835], [6.404, 8.411, 9.95], [3.865, 6.226, 6.558], [11.194, 0.534, 3.505], [5.519, 3.656, 5.631], [2.984, 0.783, 7.09], [1.057, 3.014, 7.95], [2.408, 7.538, 4.043], [11.704, 7.307, 12.187], [11.548, 2.179, 9.811], [6.44, 1.249, 1.929], [6.16, 8.216, 0.031], [3.055, 12.655, 12.572], [10.912, 10.284, 10.598], [8.85, 9.648, 8.189], [3.218, 7.298, 0.844], [0.797, 12.282, 2.005], [5.7, 11.492, 9.389], [6.619, 0.824, 11.419], [8.55, 6.222, 0.856], [2.898, 4.984, 9.516], [8.178, 9.254, 4.93], [10.892, 4.823, 1.872], [6.658, 11.554, 6.437], [1.429, 9.003, 6.381], [3.517, 8.124, 8.772], [2.983, 4.471, 12.49], [10.839, 11.309, 0.708]]}}, "run_times": ["tight r²SCAN relaxation in our DFT code, 6 runs (100 atoms): 48 to 342 s each on 16 vCPUs (AMD EPYC, Intel Xeon).", "r²SCAN relaxations in our DFT code at a strain of each sign, 23 runs (100 atoms): 79 to 360 s each on 16 vCPUs (AMD EPYC, Intel Xeon)."]}